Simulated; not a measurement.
{"formula": "Mg2Ga3Al3", "space_group": "Pmmm", "property": "orbital make-up of the electronic states", "method": {"name": "r²SCAN, with Löwdin's projections of the states", "program": "our DFT code", "known_error": "In our tests on 61 crystals, our DFT code and VASP agreed within 0.05 eV on a centre and 1 point on a share nine times in ten, but another choice of orbitals often changes a share by 10 to 60% of itself, and typically moves a centre by 0.1 eV, or by 0.3 for an early metal's d and 0.7 for a metal's p."}, "notes": ["Our DFT code projects the states on free atoms' orbitals, made orthogonal by Löwdin's method, and our own script averages over energy, so counts and shares are approximate.", "A shell's centre is the mean energy of the middle 80% of its filled states, over all its element's atoms, and its marks are the means around their 10% and 90% points. Its count includes its share of the bonds, so a formally empty shell has one too.", "Energies are from the Fermi level, and states are counted down to −17 eV. A shell may have gaps between its marks, so its centre is a mean and needn't be a level. Weight in a distant band can pull a mark far out, and the centre too.", "Densities of states are of both spins, and are converged to about 5%, except beside narrow peaks and in dips. Those at the Fermi level are averaged over about 0.1 eV, so beside a steep edge they take in its tail.", "The rest of the states lies in shells that aren't named, such as most elements' outer s, or in no orbital, as between the atoms. Most metals' empty p shells aren't projected on, so their neighbours' counts and shares take in part of that weight."], "values": {"filled_shells": {"Ga 4s": {"electrons_per_atom": 1.3, "centre_eV": -5.95, "lower_mark_eV": -9.8, "upper_mark_eV": -1.3}, "Ga 4p": {"electrons_per_atom": 2.4, "centre_eV": -3.79, "lower_mark_eV": -8.2, "upper_mark_eV": -0.8}, "Al 3p": {"electrons_per_atom": 2.2, "centre_eV": -4.14, "lower_mark_eV": -8.7, "upper_mark_eV": -0.8}}, "states_at_the_fermi_level_per_eV_per_atom": 0.34, "mean_states_per_eV_per_atom_in_ranges_from_the_fermi_level": {"−1.5 to 0 eV": 0.33, "−0.3 to 0 eV": 0.32, "0 to 0.3 eV": 0.35, "0 to 1.5 eV": 0.37}, "shares_at_the_fermi_level_percent": {"Ga 4p": 33, "Al 3p": 29, "Ga 4s": 12, "the rest": 26}, "states_at_the_fermi_level_per_eV_per_atom_of_its_element": {"Ga 4s": 0.11, "Ga 4p": 0.3, "Al 3p": 0.26}}, "structure": {"cell": {"a": 4.014, "b": 4.102, "c": 8.435}, "sites": [["Mg", "2q", 0, 0, 0.2465], ["Ga", "1b", 0.5, 0, 0], ["Ga", "2t", 0.5, 0.5, 0.2581], ["Al", "1d", 0.5, 0, 0.5], ["Al", "1e", 0, 0.5, 0], ["Al", "1g", 0, 0.5, 0.5]], "relaxed_in": "r²SCAN", "starting_structure": "a calculated one from the Alexandria database"}, "ground_state": {"method": "r²SCAN", "program": "our DFT code", "energy_above_hull_meV_per_atom": 85, "magnetic_order": "none"}, "notes_on_the_results": {"notes": ["Within 1.5 eV of the Fermi level the density of states, per eV and atom and averaged over about 0.1 eV, is highest (0.41) at the upper end of that range. Within 1.5 eV of the Fermi level it is lowest (0.31) at −1.15 eV."]}, "run_times": {"this_property": ["Our DFT code, r²SCAN single point with density of states (8 atoms, 405 k-points, 2,048-point k-mesh for the density of states): 14 s on 16 vCPUs (AMD EPYC)."]}}